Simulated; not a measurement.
{"formula": "Ag3GeF7", "space_group": "Cm", "property": "electronic permittivity and Born charges", "method": {"name": "HSE06 perturbation theory, with the ions held, on the structure from r²SCAN", "program": "dft", "known_error": "In our tests of HSE06 on 19 crystals without moments, the electronic permittivity was typically 2% from the measured one, and at worst 35% too low."}, "notes": ["The indices and the reflectance, at normal incidence, hold well below the gap and above the vibrations, and the polarisability is by Clausius and Mossotti's relation. A single permittivity is a mean over directions, and the single index and the reflectance follow from the mean electronic permittivity. The principal indices are listed lowest first, and the birefringence is their spread.", "Tensors have x along a and y in the plane of a and b, and a Born tensor is that of the atom at its site's listed position, with a row for each direction of the field. An element's sites are numbered in the structure's order.", "The structure's stability wasn't tested in HSE06.", "The remaining notes are on the crystal's structure and ground state.", "r²SCAN puts Cu's and Ag's filled d levels too high, so such a compound's gap is typically 1 to 2 eV too narrow, and can close."], "caution": "Some of these results are doubtful; see the notes after them.", "values": {"electronic_permittivity": 2.64, "refractive_index": 1.62, "principal_refractive_indices": [1.571, 1.633, 1.666], "birefringence": 0.095, "reflectance_below_the_gap": 0.057, "electronic_polarisability_Å3_per_formula_unit": 12.9, "electronic_permittivity_tensor": [[2.52, 0, -0.11], [0, 2.67, 0], [-0.11, 0, 2.72]], "born_charges_e": [{"site": "Ag1", "mean": 1.43, "tensor": [[1.38, 0, -0.11], [0, 1.38, 0], [-0.12, 0, 1.53]]}, {"site": "Ag2", "mean": 1.3, "tensor": [[1.35, 0.21, 0.02], [0.18, 1.26, -0.28], [0, -0.36, 1.29]]}, {"site": "Ge", "mean": 3.76, "tensor": [[3.49, 0, -0.18], [0, 3.9, 0], [0, 0, 3.89]]}, {"site": "F1", "mean": -1.11, "tensor": [[-0.9, 0, 0.36], [0, -1.06, 0], [0.38, 0, -1.36]]}, {"site": "F2", "mean": -1.11, "tensor": [[-1.22, 0, 0.25], [0, -1.1, 0], [0.27, 0, -1.03]]}, {"site": "F3", "mean": -1.16, "tensor": [[-1.3, 0, 0.22], [0, -0.98, 0], [0.09, 0, -1.2]]}, {"site": "F4", "mean": -1.13, "tensor": [[-1.1, 0.02, -0.1], [-0.01, -1.23, 0.37], [-0.14, 0.39, -1.06]]}, {"site": "F5", "mean": -1.08, "tensor": [[-0.98, 0.17, -0.19], [0.07, -1.1, 0.27], [-0.18, 0.3, -1.15]]}]}, "structure": {"cell": {"a": 7.933, "b": 7.545, "c": 5.74, "beta": 116.8}, "sites": [["Ag", "2a", 0, 0, 0], ["Ag", "4b", 0.0199, 0.2334, 0.4023], ["Ge", "2a", 0.5078, 0, 0.9138], ["F", "2a", -0.0115, 0, 0.6073], ["F", "2a", 0.3855, 0, 0.1173], ["F", "2a", 0.6434, 0, 0.7306], ["F", "4b", 0.1632, 0.3291, 0.1262], ["F", "4b", 0.359, 0.1709, 0.7092]], "relaxed_in": "r²SCAN", "starting_structure": "a calculated one from the Alexandria database"}, "ground_state": {"method": "r²SCAN", "program": "dft", "energy_above_hull_meV_per_atom": 26, "magnetic_order": "none"}, "notes_on_the_results": {"notes": ["Where the gap without exact exchange is narrow or closed, as it is here, HSE06's electronic permittivity can be far off.", "The remaining notes are on the crystal's structure and ground state.", "The crystal's relaxation moved far from the starting structure."]}, "run_times": {"this_property": ["HSE06 single point (11 atoms, 36 k-points): 16 s on 16 vCPUs (AMD EPYC).", "HSE06 DFPT permittivity and Born charges with their ground state (11 atoms, 36 k-points, further k-points of its own for the field's response): 56 s on 16 vCPUs (AMD EPYC).", "Together these used 19 vCPU-minutes."]}}